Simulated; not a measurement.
{"formula": "Sc4In3Sn", "space_group": "Pmm2", "property": "Mössbauer parameters", "of": {"nucleus": "119Sn"}, "method": {"name": "r²SCAN", "program": "dft", "known_error": "In our tests its isomer shifts missed 27 measured ones by 0.12 mm/s on average, and its splittings were typically a quarter off, and too large for tin(II)."}, "notes": ["The parameters are for atoms at rest. Velocities are for the γ ray of 23.87 keV. The splitting has the sign of eQVzz, for the excited level's tabulated quadrupole moment Q of −132 mb (Stone, IAEA, INDC(NDS)-0833, 2021).", "The isomer shift is against CaSnO₃ or SnO₂, from the density at the nucleus by a straight line that is fitted to the measured shifts of 27 sites. How well it ranks similar crystals hasn't been tested.", "Spin–orbit coupling is left out, which can move the gradients at and beside In and Sn. In our tests it moved some heavy elements' by next to nothing, and Bi's in Bi₂Se₃ by over half."], "structure": {"cell": {"a": 4.133, "b": 4.325, "c": 10.801}, "sites": [["Sc", "1a", 0, 0, 0], ["Sc", "1b", 0, 0.5, 0.5019], ["Sc", "1c", 0.5, 0, 0.2632], ["Sc", "1d", 0.5, 0.5, 0.7637], ["In", "1a", 0, 0, 0.7249], ["In", "1b", 0, 0.5, 0.2276], ["In", "1c", 0.5, 0, 0.5401], ["Sn", "1d", 0.5, 0.5, 0.0387]], "relaxed_in": "r²SCAN", "starting_structure": "a guess, made by putting other elements into a known structure and scaling its cell"}, "values": {"sites": {"Sn": {"isomer_shift_mm_per_s": 1.84, "quadrupole_splitting_mm_per_s": 0.68, "Vzz_1e21_V_per_m2": -8.12, "asymmetry": 0.23, "Vzz_axis": "along b"}}}, "ground_state": {"method": "r²SCAN", "program": "dft", "energy_above_hull_meV_per_atom": 96, "magnetic_order": "none"}, "notes_on_the_results": {"notes": ["By Löwdin's projections, Sn's valence shell holds 1.37 s and 3.25 p electrons, of which the p orbital along the axis of Vzz holds 1.19 electrons, and the two across it 1.03 each on average. These counts move charge from anions to cations, so they compare only between sites with like neighbours, and to about 0.03 electron. In our tests an imbalance of under 0.2 electron followed the gradient poorly. In a few test crystals an s electron was worth about +3.6 mm/s of shift, and a p electron −0.4."]}, "run_times": {"this_property": ["r²SCAN single point with electric field gradients, 2 runs (8 atoms): 18 s (968 k-points) and 26 s (2,100 k-points) on 16 vCPUs (AMD EPYC).", "r²SCAN single point (8 atoms, 432 k-points): 51 s on 4 vCPUs (AMD EPYC).", "Together these used 15 vCPU-minutes."]}}